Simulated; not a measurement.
{"formula": "SmYO2(O2)", "space_group": "Cm", "property": "refractive index and optical absorption", "method": {"name": "r²SCAN by independent particles, moved to HSE06's gap, without excitons, local fields, phonons or spin–orbit coupling", "program": "our DFT code", "known_error": "We have no test with 4f electrons held in the core, and in our tests on 54 other crystals with direct gaps over 1.2 eV, it missed the refractive index measured below the gap by 3% on average."}, "notes": ["Local fields, which are strong in a molecule or a molecular ion, would lower the index most along its bonds, and can halve the birefringence. The 4f electrons of Sm are held in the core, so every transition from or to them is missing, and the real crystal can absorb light below these onsets.", "Coordinates of k are in the reciprocal axes of the conventional cell.", "The remaining notes are on the crystal's structure and ground state.", "Sm is calculated as trivalent, with its 4f electrons held in the core, so their moment and levels are left out. Its PAW file is pslibrary's, regenerated with an added f projector that was set by agreement with VASP.", "Sm's empty 4f level may really lie below the conduction band, and narrow the gap.", "The gap in r²SCAN is usually too narrow, unless a real 4f level lies inside it."], "structure": {"cell": {"a": 6.583, "b": 3.886, "c": 6.316, "beta": 97.91}, "sites": [["Sm", "2a", 0, 0, 0], ["Y", "2a", 0.3931, 0, 0.4605], ["O", "2a", 0.0476, 0, 0.3797], ["O", "2a", 0.3482, 0, 0.0937], ["O", "2a", 0.6153, 0, 0.7934], ["O", "2a", 0.7808, 0, 0.6552]], "relaxed_in": "r²SCAN", "starting_structure": "a calculated one from the Alexandria database"}, "values": {"refractive_index_at_long_wavelengths": 1.93, "electronic_permittivity": 3.73, "refractive_index_at_589_nm": 1.96, "refractive_index_at_589_nm_by_polarisation": {"at 41° from c": 1.91, "along b": 1.91, "at 33° from a": 2.05}, "birefringence_at_long_wavelengths": 0.128, "birefringence_at_589_nm": 0.138, "abbe_number": 46, "onset_of_direct_absorption_at_1_per_μm_eV": 5.84, "onset_above_band_gap_eV": 0.3, "onset_of_direct_absorption_at_10_per_μm_eV": 5.92, "direct_absorption_at_589_nm_per_μm": 0, "efficiency_of_an_ideal_solar_cell_0.5_μm_thick_by_direct_absorption_percent": 0.0}, "ground_state": {"method": "r²SCAN", "program": "our DFT code", "energy_above_hull_meV_per_atom": 6, "magnetic_order_without_4f_moments": "none"}, "notes_on_the_results": {"notes": ["Every transition is moved up by 1.23 eV, which makes the least direct gap 5.75 eV, as in HSE06. The band gap in HSE06 is 5.54 eV, and without phonons nothing is absorbed between the two.", "The transition across r²SCAN's least direct gap, at a point near k = (1.01, 0.29, −0.48), is weak: its Kane energy 2|p|²/m is 0.05 eV, as a mean over polarisations. The first transition at that point whose mean Kane energy is 1 eV or more lies 1.40 eV higher.", "Some polarisation reaches 1 per μm at 5.82 eV, and at 5.91 eV all of them do, a spread of 0.09 eV. The first polarisation lies at 45° from c and the last at 9° from c, 54° apart.", "Up to 13 eV, the mean ε₂, smoothed by 0.1 eV, has peaks of 0.90 at 6.0 eV, 5.3 at 9.2 eV and 10 at 11.6 eV.", "The onsets share the error of HSE06's gap. In our tests on crystals other than halides to which it gave 4 to 6 eV, HSE06 missed 14 measured band gaps by 0.4 eV on average, nearly always too narrow, and 28 edges of absorption by as much, either way."]}, "run_times": {"this_property": ["Our DFT code, HSE06 single point with band energies (6 atoms, 64 k-points, bands at 7 k-points): 42 s on 16 vCPUs (Intel Xeon).", "Our DFT code, r²SCAN single point with independent-particle optics (6 atoms, 240 k-points, 120-point k-mesh for the optics, 52 bands, k·p interpolation between the k-points): 46 s on 4 vCPUs (Intel Xeon).", "Our DFT code, r²SCAN single point with independent-particle optics (6 atoms, 240 k-points, 1 k-point for the optics, 22 empty bands): 20 s on 4 vCPUs (Intel Xeon).", "Together these used 16 vCPU-minutes."]}}